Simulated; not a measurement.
{"formula": "Fe2InSnO6", "space_group": "P1", "property": "effective masses", "method": {"name": "r²SCAN+U without spin–orbit coupling or phonons, as the bare bands' conductivity masses, averaged over each edge's carriers at 300 K", "program": "The DFT code and BoltzTraP2 26.3.1"}, "notes": ["A carrier's mass is the harmonic mean over directions.", "The distance to the next band is the least at one k-point, among the states within 0.1 eV of the edge.", "A density-of-states mass is that of one band with both spins which would hold as many carriers.", "The moments are held in their order, which a real crystal may have lost at 300 K. Another order, even of nearly the same energy, can halve or double a heavy mass.", "Values are capped at 50 mₑ. A heavier mass is only rough, and the interpolation's noise can make it far too light.", "These masses can depend strongly on the U, and with the same U two codes differed by a quarter in one of our tests. Real carriers in such a crystal may hop as small polarons, which are left out.", "Coordinates of k are in the reciprocal axes of the conventional cell.", "The remaining notes are on the crystal's structure and ground state.", "In our tests on oxides, the gap in r²SCAN with a U missed measured ones by 0.5 eV on average, and was about as often too wide as too narrow.", "r²SCAN+U can choose the wrong magnetic order, or give one to a crystal that really has none.", "With a U, an order of the d orbitals can distort a crystal far more than it really does."], "caution": "Some of these results are doubtful; see the notes after them.", "structure": {"cell": {"a": 5.291, "b": 5.331, "c": 5.586, "alpha": 90.84, "beta": 117.63, "gamma": 119.67}, "sites": [["Fe", "1a", 0, 0, 0], ["Fe", "1a", 0.0014, 0.5036, 0.4954], ["In", "1a", 0.4243, 0.712, 0.1377], ["Sn", "1a", 0.4175, 0.2081, 0.626], ["O", "1a", 0.202, 0.3926, 0.3199], ["O", "1a", 0.205, 0.2849, 0.8199], ["O", "1a", 0.4964, 0.1129, 0.3108], ["O", "1a", 0.5332, 0.9223, 0.8168], ["O", "1a", 0.8987, 0.6107, 0.8103], ["O", "1a", 0.9258, 0.8167, 0.3143]], "relaxed_in": "r²SCAN+U (U = 2.5 eV on Fe)", "starting_structure": "a calculated one from the Alexandria database"}, "values": {"electron_mass_mₑ": 0.33, "electron_masses_by_direction_mₑ": {"at 18° from [101]": 0.32, "across that direction": 0.34}, "electron_density_of_states_mass_mₑ": 0.22, "effective_density_of_conduction_states_at_300_K_per_cm3": 2.6e+18, "conduction_bottom_at": "Γ", "distance_to_the_next_conduction_band_of_its_spin_eV": 0.26, "distance_to_the_conduction_bottom_of_the_other_spin_eV": 0.06, "hole_mass_mₑ": 25, "hole_masses_by_direction_mₑ": {"at 7° from [110]": 13, "at 22° from [1−11]": 28, "at 22° from [011]": "over 50"}, "hole_density_of_states_mass_mₑ": 14, "effective_density_of_valence_states_at_300_K_per_cm3": 1.3e+21, "valence_top_at": "near k = (0.41, 0.07, −0.27)", "distance_to_the_next_valence_band_of_its_spin_eV": 1.7, "distance_to_the_valence_top_of_the_other_spin_eV": 1.02}, "ground_state": {"method": "r²SCAN+U", "program": "dft", "energy_above_hull_meV_per_atom": 39, "magnetic_order": "ferrimagnetic"}, "notes_on_the_results": {"notes": ["Holes, whose edge lies at a point near k = (0.41, 0.07, −0.27): 13.0 mₑ at 7° from [110], 28.1 at 22° from [1−11] and 100 at 22° from [011], with a harmonic mean of 24.6. Their density-of-states mass, that of one band with both spins which would hold as many carriers as all their valleys do, is 13.7 mₑ. At the edge's own wavevector, the next band of its spin lies 2.00 eV lower. Among the states within 0.1 eV of the edge, that vertical distance falls to about 1.70 eV. The other spin's edge lies about 1.02 eV lower.", "The remaining notes are on the crystal's structure and ground state.", "The crystal's relaxation began in space group R3 with 10 atoms in the primitive cell, and didn't keep that symmetry.", "The lowest calculated mixture of competing phases rests on the fitted energy of Fe, with which that metal's compounds are usually off by 0.1 eV for each of its atoms, and seldom by over 0.3. Alloys and other metal-rich compounds of Fe are left out in r²SCAN+U, and one of them might lower the mixture."], "on_the_method": {"known_error": "We have no test on magnets or on bands as narrow as its holes', whose masses depend strongly on the functional and the U, and whose real carriers often hop as small polarons."}}, "run_times": {"this_property": ["r²SCAN+U single point with band energies, 6 runs (10 atoms, 7×7×7 k-mesh, spin-polarised): from 27 s (bands at 150 k-points) to 53 s (bands at 260 k-points) on 16 vCPUs (AMD EPYC), summing to 3.5 min.", "BoltzTraP2, band interpolation and Boltzmann transport (10 atoms, 5 bands, 604 irreducible k-points): 20 s on 4 vCPUs (AMD EPYC).", "Together these used 58 vCPU-minutes."]}}